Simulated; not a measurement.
{"formula": "TlAg2CrF8", "space_group": "P2/m", "property": "magnetic ordering temperature, exchange couplings and magnons", "method": {"name": "r²SCAN+U (U = 1 eV on Cr) fit to collinear orders' energies, with a classical Monte Carlo", "program": "The DFT code and UppASD 6.0.2", "known_error": "On oxides and fluorides with a U it was mostly too low, and came within a quarter of the measured ordering temperature for 7 of 9 in our first test but only 1 of 11 in a second, where it gave 0.1 to 2 times the measured one, and it was far too high for a ferromagnetic iodide."}, "notes": ["These values belong to the calculated collinear order, which may well not be the real one, and another order would have others.", "The couplings are from the energies of collinear orders, with the relaxed crystal held. 14 runs were made, in cells of up to 24 atoms. The k-meshes have 48 to 60 points.", "The magnons are from linear spin-wave theory without anisotropy.", "The Curie–Weiss temperature is much rougher than an ordering temperature, and can have the wrong sign where couplings compete.", "A coupling's neighbours are the number of such pairs that an atom of its first site has, on average.", "With the same couplings, quantum spins S would have mean-field and Curie–Weiss temperatures (S + 1)/S times as large as these classical ones.", "With a U the couplings and magnons may still be too strong. Classical spins order too low, which can hide that in the temperature.", "The values leave out spin–orbit coupling.", "The remaining notes are on the crystal's structure and ground state.", "In our tests on five chlorides and bromides, the gap in r²SCAN with a U was up to 1.5 eV too narrow. We have tested no fluoride, whose gap may be several eV too narrow.", "r²SCAN+U can choose the wrong magnetic order, or give one to a crystal that really has none."], "caution": "The crystal's structure or ground state is in some doubt; see the notes after the results.", "values": {"neel_temperature_K": null, "mean_field_temperature_K": 2.6, "curie_weiss_temperature_K": -0.91, "model_keeps_the_order": true, "magnon_bandwidth_meV": 0.58, "fastest_magnon_speed_km_per_s": 0.31, "slowest_magnon_speed_km_per_s": 0.04, "mean_spins_with_what_they_induce_μB": {"Cr": 3.0}, "chief_couplings": [{"pair": "Cr–Cr", "distance_Å": 5.15, "neighbours": 2, "spins": "opposed", "J_meV": 0.03}, {"pair": "Cr–Cr", "distance_Å": 5.37, "neighbours": 2, "spins": "parallel", "J_meV": 0.1}, {"pair": "Cr–Cr", "distance_Å": 6.64, "neighbours": 2, "spins": "opposed", "J_meV": -0.23}, {"pair": "Cr–Cr", "distance_Å": 7.35, "neighbours": 2, "spins": "opposed", "J_meV": -0.04}, {"pair": "Cr–Cr", "distance_Å": 8.4, "neighbours": 4, "spins": "parallel", "J_meV": 0.01}, {"pair": "Cr–Cr", "distance_Å": 8.54, "neighbours": 4, "spins": "opposed", "J_meV": 0.01}]}, "structure": {"cell": {"a": 5.145, "b": 6.639, "c": 5.367, "beta": 91.32}, "sites": [["Tl", "1a", 0, 0, 0], ["Ag", "2l", 0.5, 0.2716, 0.5], ["Cr", "1b", 0, 0.5, 0], ["F", "2m", 0.3102, 0, 0.2581], ["F", "2n", 0.2882, 0.5, 0.222], ["F", "4o", 0.1523, 0.282, 0.811]], "relaxed_in": "r²SCAN+U (U = 1 eV on Cr)", "starting_structure": "a calculated one from the Alexandria database"}, "ground_state": {"method": "r²SCAN+U", "program": "dft", "energy_above_hull_meV_per_atom": 48, "magnetic_order": "antiferromagnetic", "kind_of_order_is_decided_in_this_method": false}, "notes_on_the_results": {"notes": ["They are fitted to E = −Σ J e·e over pairs of unit vectors, so a positive J favours parallel spins. There are 6 couplings, out to 8.5 Å, which take in those of longer bonds. The fit has no separate term for one bond within that reach, at 7.52 Å, so its coupling is either missing or taken in by others. The fit misses the energies by 0.01 meV per spin, where those energies span 0.76 meV per spin.", "All of one atom's couplings add up to: Cr +0.67 meV. In such a sum each counts as positive where it favours this order. In the model, parallel spins lie 0.45 meV per spin above this order, with the structure held.", "In the model this order is stable against every small turn, so no spiral, canting or other order lies lower.", "In a classical Monte Carlo (UppASD) it orders at 1.4 K, against 2.6 K in mean field. In one direction the order has next to no stiffness, so the Monte Carlo's figure depends much on the shape of the sample that was simulated, and isn't given as a value.", "The remaining notes are on the crystal's structure and ground state.", "The magnetic order is undecided, since the lowest states are too close to rank with confidence.", "The gap depends on the order: in r²SCAN+U and on the same k-points, another state, with a net moment of 3.0 μB per formula unit, has a gap that is 0.13 eV narrower."]}, "run_times": {"this_property": ["r²SCAN+U single point, 14 runs (24 atoms, spin-polarised): from 10 s (54 k-points) to 29 s (48 k-points) on 16 vCPUs (Intel Xeon), summing to 4.4 min.", "UppASD, classical Heisenberg Monte Carlo temperature scan with the model's ground state and spin waves (2 spins and 16 couplings per cell, supercells of some thousands of spins): 22 s on 16 vCPUs (AMD EPYC).", "Together these used 76 vCPU-minutes."]}}